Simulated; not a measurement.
{"formula": "Ba2CuO2Cl", "space_group": "R-3m", "property": "vacancy", "of": {"defect": "Ba vacancy", "charge": 0}, "method": {"name": "r²SCAN supercell, relaxed in a fixed cell", "program": "dft", "known_error": "In 25 pure metals the vacancy's energy was 0.3 eV from the measured one on average and up to 1.1 eV off, and five vacancies other than O's in compounds with a gap were 0.2 to 1.1 eV too low; no alloy or metallic compound was checked, and of magnetic compounds only two oxides, whose O vacancies were 0.3 and 0.9 eV too high."}, "notes": ["It is in a supercell of 60 atoms that repeats every 11.3 Å.", "In the compound the chemical potential of Ba is at most its element's, and wherever it is lower, the vacancy costs less by as much.", "Only the neutral defect was calculated, though in a crystal with a gap a charged one may cost less.", "The remaining notes are on the crystal's structure and ground state.", "r²SCAN puts Cu's and Ag's filled d levels too high, so such a compound's gap is typically 0.8 to 1.5 eV too narrow, and can close."], "caution": "Some of these results are doubtful; see the notes after them.", "structure": {"cell": {"a": 4.282, "c": 28.382}, "sites": [["Ba", "6c", 0, 0, 0.2456], ["Cu", "3a", 0, 0, 0], ["O", "6c", 0, 0, 0.063], ["Cl", "3b", 0, 0, 0.5]], "relaxed_in": "r²SCAN", "starting_structure": "a measured one from the Crystallography Open Database"}, "values": {"formation_energy_with_its_atom_put_in_its_element_eV": 6.82, "the_same_with_no_atom_moved_eV": 7.72, "element_as": "bcc Ba (space group Im-3m)", "change_of_net_moment_muB": 2.0}, "ground_state": {"method": "r²SCAN", "program": "dft", "energy_above_hull_meV_per_atom": 0, "magnetic_order": "none"}, "notes_on_the_results": {"notes": ["Relaxing moves the nearest atoms: 3 O by 0.55 Å outwards on average.", "The crystal's gap in r²SCAN is 2.59 eV, and the vacancy leaves 2.0 empty states about 0.1 eV above the valence band.", "Many real oxides, nitrides and halides trap a hole on one or two anions beside a cation's vacancy, and a functional without exact exchange tends to spread it. So such a vacancy's empty levels may lie much deeper in the gap, and nothing here shows that it is a shallow acceptor.", "A learned potential (PET-OMat) gave DFT its first guess, and found no other low minimum by pushing the atoms around this vacancy. From the undistorted crystal, DFT reached the same energy. Two further starting structures for DFT had a new bond between two of the vacancy's anions. Those gave no clearly lower form."]}, "run_times": {"this_property": ["The learned potential PET-OMat, relaxations of a supercell with a vacancy (59 atoms, 1 defect position): 60 s on 16 vCPUs (AMD EPYC).", "r²SCAN relaxation in a fixed cell, 9 runs (8 k-points): from 38 s (60 atoms, 5 steps) to 2.2 min (59 atoms, spin-polarised, 6 steps) on 16 vCPUs (AMD EPYC), summing to 13 min.", "r²SCAN single point, 18 runs (59 atoms, spin-polarised): from 59 s to 4.8 min (both of those: 8 k-points) on 16 vCPUs, summing to 28 min.", "r²SCAN single point, 2 runs (6 atoms): 8 s (80 k-points) and 17 s (180 k-points) on 4 vCPUs (AMD EPYC).", "Together these used 11 vCPU-hours.", "Its runs, timed or not, include those on the perfect crystal, but not any shared ones behind its element's energy."]}}